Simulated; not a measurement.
{"formula": "GdY2SbO7", "space_group": "Cmcm", "property": "Mössbauer parameters", "of": {"nucleus": "155Gd"}, "method": {"name": "r²SCAN", "program": "dft", "known_error": "In our tests its isomer shifts missed 17 measured ones by 0.02 mm/s on average, of a range of 0.7."}, "notes": ["The parameters are for atoms at rest. Velocities are for the γ ray of 86.5 keV. The coupling is eQVzz, for the ground level's tabulated quadrupole moment Q of +1270 mb (Stone, IAEA, INDC(NDS)-0833, 2021).", "The isomer shift is against a source in SmPd₃, from the density at the nucleus by a straight line that is fitted to the measured shifts of 17 sites. Thirteen of those sites are in closely related silicides, and none is in an oxide. In our tests on three metals, Vzz was 0.4 to 1.6 times the measured one.", "Spin–orbit coupling is left out, which can move the gradients at and beside Gd and Sb. In our tests it moved some heavy elements' by next to nothing, and Bi's in Bi₂Se₃ by over half.", "The gradients are those of the magnetic state, whose order, uneven filling of the orbitals or slight distortion can give a site a gradient or an asymmetry that the structure's symmetry forbids.", "Where the asymmetry is near 1, the signs and Vzz's axis say little.", "The remaining notes are on the crystal's structure and ground state.", "The gap in r²SCAN is typically 20 to 30% too narrow, by our tests.", "r²SCAN can choose the wrong magnetic order, or give one to a crystal that really has none."], "values": {"sites": {"Gd": {"isomer_shift_mm_per_s": 0.61, "quadrupole_coupling_mm_per_s": -9.3, "Vzz_1e21_V_per_m2": -21.1, "asymmetry": 0.97, "Vzz_axis": "along c"}}}, "structure": {"cell": {"a": 7.45, "b": 10.514, "c": 7.498}, "sites": [["Gd", "4a", 0, 0, 0], ["Y", "8g", 0.2343, 0.2655, 0.25], ["Sb", "4b", 0, 0.5, 0], ["O", "4c", 0, 0.1391, 0.25], ["O", "4c", 0, 0.4328, 0.25], ["O", "4c", 0, 0.8677, 0.25], ["O", "16h", 0.1949, 0.3751, 0.5298]], "relaxed_in": "r²SCAN", "starting_structure": "a calculated one from the Open Quantum Materials Database"}, "ground_state": {"method": "r²SCAN", "program": "dft", "energy_above_hull_meV_per_atom": 0, "magnetic_order": "antiferromagnetic"}, "notes_on_the_results": {"notes": ["No hyperfine field is given, since in our tests at Eu and Gd its contact part was 3 to 8 times the whole measured field."]}, "run_times": {"this_property": ["r²SCAN single point with electric field gradients (22 atoms, 128 k-points, spin-polarised): 56 s on 16 vCPUs (Intel Xeon)."]}}